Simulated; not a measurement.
{"formula": "TiV2B6", "space_group": "P6/mmm", "property": "relaxed structure and formation energy", "method": {"name": "r²SCAN", "program": "dft", "known_error": "On alloys and other crystals with few anions or none in our tests, it missed measured formation enthalpies by 0.05 eV per atom and volumes by 1.5% on average. Its competing phases and elements may have used one too. Put on one zero, their energies agreed within 0.13 meV per atom in nine of ten, but about one magnetic run in fifty ended in another state."}, "notes": ["A learned potential took the relaxation's first steps, and DFT finished it. No distortion of lower symmetry was looked for, except any that an order of spins or orbitals brings, so the crystal may be unstable against one.", "The hull is built from a list of measured and predicted phases of these elements, in the same method. Most of those were relaxed by a learned potential and then loosely by DFT, which in a few left the potential's cell as it was.", "In our tests the cohesive energies of 22 transition metals missed by 0.4 eV per atom on average, and a compound carries its elements' errors in proportion.", "The states at the Fermi level are averaged over about 0.1 eV.", "The formation energy is relative to ω-Ti (lower in r²SCAN than its usual form), bcc V and α-rhombohedral B."], "values": {"formation_energy_eV_per_atom": -0.882, "energy_above_hull_meV_per_atom": 6, "cohesive_energy_eV_per_atom": 6.57, "band_gap_eV": 0.0, "states_at_fermi_level_per_eV_per_atom": 0.32, "unenhanced_sommerfeld_coefficient_mJ_per_K2_per_mol_of_atoms": 0.75, "density_g_per_cm3": 4.95, "volume_Å3_per_atom": 7.99, "magnetic_order": "none", "dimensions_of_bonding": 3, "is_polar": false, "nearest_neighbours_Å": {"B–B": 1.71, "V–B": 2.31, "Ti–B": 2.32}, "neighbours": {"Ti": "12 B at 2.32 Å, 6 V at 3.00 Å and 2 Ti at 3.08 Å", "V": "12 B at 2.31 Å, 3 Ti at 3.00 Å and 5 V (3 at 3.00 and 2 at 3.08 Å)", "B": "3 B (1 at 1.71 and 2 at 1.74 Å), 4 V at 2.31 Å and 2 Ti at 2.32 Å"}, "lowest_mixture_of_other_formulas": [{"formula": "VB2", "space_group": "P6/mmm", "share_of_atoms": 0.667, "formation_energy_eV_per_atom": -0.774, "structure_is_from": "the Materials Project"}, {"formula": "TiB2", "space_group": "P6/mmm", "share_of_atoms": 0.333, "formation_energy_eV_per_atom": -1.115, "structure_is_from": "the Materials Project"}], "energy_above_that_mixture_meV_per_atom": 6}, "structure": {"cell": {"a": 5.194, "c": 3.079}, "sites": [["Ti", "1a", 0, 0, 0], ["V", "2c", "1/3", "2/3", 0], ["B", "6k", 0.335, 0, 0.5]], "relaxed_in": "r²SCAN", "before_relaxation": {"source": "a calculated one from the Alexandria database", "space_group": "P6/mmm", "cell": {"a": 5.213, "c": 3.09}, "sites": [["Ti", "1a", 0, 0, 0], ["V", "2c", "1/3", "2/3", 0], ["B", "6k", 0.3349, 0, 0.5]]}}, "notes_on_the_results": {"notes": ["Another structure of this formula, one from our own calculations in space group P6/mmm too, lies 4 meV per atom below the crystal, which counts as a tie, and has nearly the same volume.", "The relaxed crystal is itself among the listed phases, one from Alexandria.", "No lower state came from starting with parallel or opposed spins."]}, "run_times": {"relaxation_and_ground_state": ["The learned potential PET-OMat, first guess at the structure, which DFT may not use (9 atoms): 9 s on 4 vCPUs (AMD EPYC).", "r²SCAN single point, 10 runs: from 5 s (9 atoms, 588 k-points, light settings) to 15 s (18 atoms, 294 k-points, spin-polarised, light settings) on 4 vCPUs (AMD EPYC), summing to 87 s.", "r²SCAN single point, 2 runs (18 atoms, 288 k-points, spin-polarised, light settings): 7 to 11 s each on 16 vCPUs (AMD EPYC).", "r²SCAN relaxation (9 atoms, 588 k-points, 7 steps): 11 s on 4 vCPUs (AMD EPYC).", "r²SCAN single point with band energies (9 atoms, 832 k-points, bands at 255 k-points): 12 s on 4 vCPUs (AMD EPYC).", "Together these used 13 vCPU-minutes."]}}